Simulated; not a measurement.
{"series": "Responses to fields and strains: AlN with 4 Ca on cation sites and 4 Zr on cation sites, in a cell of 48 formula units, as a film", "what_changes": "the strain", "about": "These values are gathered from the members' own records, and the series may have further members that aren't given here. A pair of members is compared in the methods that have both. The methods disagree on it if two put it in opposite orders, each by more than any stated margin, and it's otherwise too close to tell if one is within that margin. Signs are counted likewise. A percentage is null where the mean size is within the margin. Agreement between methods doesn't show that they're right.", "quantities": [{"quantity": "the wurtzite phase's static permittivity along c", "methods_and_checks": ["DFT, for one domain at 0 K, from structures that the learned potential PET-MAD proposed. Each functional has its own relaxations. Against measurements, the static permittivity of stress-free cells in r²SCAN+rVV10 had errors of −35 to +15% (9 values) in AlN and its alloys."], "members": [{"member": "-3%", "r²SCAN+rVV10": 10.59, "r²SCAN": 10.64, "PBEsol": 11.32, "LDA": 11.06}, {"member": "-2%", "r²SCAN+rVV10": 10.77, "r²SCAN": 10.82, "PBEsol": 11.51, "LDA": 11.25}, {"member": "-1%", "r²SCAN+rVV10": 11.01, "r²SCAN": 11.05, "PBEsol": 11.78, "LDA": 11.5}, {"member": "0%", "r²SCAN+rVV10": 11.29, "r²SCAN": 11.33, "PBEsol": 12.11, "LDA": 11.83}, {"member": "1%", "r²SCAN+rVV10": 11.61, "r²SCAN": 11.64, "PBEsol": 12.5, "LDA": 12.23}, {"member": "2%", "r²SCAN+rVV10": 11.97, "r²SCAN": 11.98, "PBEsol": 12.97, "LDA": 12.69}, {"member": "3%", "r²SCAN+rVV10": 12.38, "r²SCAN": 12.36, "PBEsol": 13.52, "LDA": 13.25}], "agreement": {"margin": 0.05, "all methods": {"on_each_member's_sign": {"agree": 7, "disagree": 0}, "on_each_pair's_order": {"agree": 21, "disagree": 0}}, "r²SCAN against r²SCAN+rVV10": {"on_each_member's_sign": {"agree": 7, "disagree": 0}, "on_each_pair's_order": {"agree": 21, "disagree": 0}, "mean_difference": 0.0286, "mean_absolute_difference_as_percent_of_the_mean_size": 0.3, "mean_absolute_difference_in_changes_between_members_as_percent_of_their_mean_size": 3.6}, "PBEsol against r²SCAN+rVV10": {"on_each_member's_sign": {"agree": 7, "disagree": 0}, "on_each_pair's_order": {"agree": 21, "disagree": 0}, "mean_difference": 0.87, "mean_absolute_difference_as_percent_of_the_mean_size": 7.6, "mean_absolute_difference_in_changes_between_members_as_percent_of_their_mean_size": 22.3}, "LDA against r²SCAN+rVV10": {"on_each_member's_sign": {"agree": 7, "disagree": 0}, "on_each_pair's_order": {"agree": 21, "disagree": 0}, "mean_difference": 0.599, "mean_absolute_difference_as_percent_of_the_mean_size": 5.3, "mean_absolute_difference_in_changes_between_members_as_percent_of_their_mean_size": 21.6}}}, {"quantity": "the wurtzite phase's e33, in C/m²", "methods_and_checks": ["DFT, for one domain at 0 K, from structures that the learned potential PET-MAD proposed. Each functional has its own relaxations. Against measurements, the constants e of stress-free cells in r²SCAN+rVV10 had errors of −13 to +24% (14 values) in AlN and its alloys."], "members": [{"member": "-3%", "r²SCAN+rVV10": 1.06, "r²SCAN": 1.01, "PBEsol": 1.12, "LDA": 1.19}, {"member": "-2%", "r²SCAN+rVV10": 1.27, "r²SCAN": 1.23, "PBEsol": 1.35, "LDA": 1.42}, {"member": "-1%", "r²SCAN+rVV10": 1.5, "r²SCAN": 1.45, "PBEsol": 1.59, "LDA": 1.67}, {"member": "0%", "r²SCAN+rVV10": 1.73, "r²SCAN": 1.68, "PBEsol": 1.84, "LDA": 1.93}, {"member": "1%", "r²SCAN+rVV10": 1.97, "r²SCAN": 1.92, "PBEsol": 2.11, "LDA": 2.21}, {"member": "2%", "r²SCAN+rVV10": 2.23, "r²SCAN": 2.16, "PBEsol": 2.4, "LDA": 2.5}, {"member": "3%", "r²SCAN+rVV10": 2.5, "r²SCAN": 2.42, "PBEsol": 2.72, "LDA": 2.83}], "agreement": {"margin": 0.015, "all methods": {"on_each_member's_sign": {"agree": 7, "disagree": 0}, "on_each_pair's_order": {"agree": 21, "disagree": 0}}, "r²SCAN against r²SCAN+rVV10": {"on_each_member's_sign": {"agree": 7, "disagree": 0}, "on_each_pair's_order": {"agree": 21, "disagree": 0}, "mean_difference": -0.0557, "mean_absolute_difference_as_percent_of_the_mean_size": 3.2, "mean_absolute_difference_in_changes_between_members_as_percent_of_their_mean_size": 2.4}, "PBEsol against r²SCAN+rVV10": {"on_each_member's_sign": {"agree": 7, "disagree": 0}, "on_each_pair's_order": {"agree": 21, "disagree": 0}, "mean_difference": 0.124, "mean_absolute_difference_as_percent_of_the_mean_size": 7.1, "mean_absolute_difference_in_changes_between_members_as_percent_of_their_mean_size": 10.6}, "LDA against r²SCAN+rVV10": {"on_each_member's_sign": {"agree": 7, "disagree": 0}, "on_each_pair's_order": {"agree": 21, "disagree": 0}, "mean_difference": 0.213, "mean_absolute_difference_as_percent_of_the_mean_size": 12.2, "mean_absolute_difference_in_changes_between_members_as_percent_of_their_mean_size": 13.6}}}, {"quantity": "the wurtzite phase's d33 with its plane clamped, in pm/V", "methods_and_checks": ["DFT, for one domain at 0 K, from structures that the learned potential PET-MAD proposed. Each functional has its own relaxations. Against measurements, the constants d of stress-free cells in r²SCAN+rVV10 had errors of −22 to +28% (9 values) in AlN and its alloys."], "members": [{"member": "-3%", "r²SCAN+rVV10": 2.93, "r²SCAN": 2.82, "PBEsol": 3.34, "LDA": 3.4}, {"member": "-2%", "r²SCAN+rVV10": 3.79, "r²SCAN": 3.66, "PBEsol": 4.34, "LDA": 4.38}, {"member": "-1%", "r²SCAN+rVV10": 4.82, "r²SCAN": 4.65, "PBEsol": 5.54, "LDA": 5.59}, {"member": "0%", "r²SCAN+rVV10": 6.02, "r²SCAN": 5.82, "PBEsol": 7.0, "LDA": 7.06}, {"member": "1%", "r²SCAN+rVV10": 7.43, "r²SCAN": 7.19, "PBEsol": 8.78, "LDA": 8.85}, {"member": "2%", "r²SCAN+rVV10": 9.16, "r²SCAN": 8.84, "PBEsol": 11.05, "LDA": 11.11}, {"member": "3%", "r²SCAN+rVV10": 11.37, "r²SCAN": 10.93, "PBEsol": 14.12, "LDA": 14.22}], "agreement": {"margin": 0.05, "all methods": {"on_each_member's_sign": {"agree": 7, "disagree": 0}, "on_each_pair's_order": {"agree": 21, "disagree": 0}}, "r²SCAN against r²SCAN+rVV10": {"on_each_member's_sign": {"agree": 7, "disagree": 0}, "on_each_pair's_order": {"agree": 21, "disagree": 0}, "mean_difference": -0.23, "mean_absolute_difference_as_percent_of_the_mean_size": 3.5, "mean_absolute_difference_in_changes_between_members_as_percent_of_their_mean_size": 3.7}, "PBEsol against r²SCAN+rVV10": {"on_each_member's_sign": {"agree": 7, "disagree": 0}, "on_each_pair's_order": {"agree": 21, "disagree": 0}, "mean_difference": 1.24, "mean_absolute_difference_as_percent_of_the_mean_size": 19.0, "mean_absolute_difference_in_changes_between_members_as_percent_of_their_mean_size": 26.7}, "LDA against r²SCAN+rVV10": {"on_each_member's_sign": {"agree": 7, "disagree": 0}, "on_each_pair's_order": {"agree": 21, "disagree": 0}, "mean_difference": 1.3, "mean_absolute_difference_as_percent_of_the_mean_size": 20.0, "mean_absolute_difference_in_changes_between_members_as_percent_of_their_mean_size": 27.2}}}, {"quantity": "the wurtzite phase's thickness coupling kt², in %", "methods_and_checks": ["DFT, for one domain at 0 K, from structures that the learned potential PET-MAD proposed. Each functional has its own relaxations. Against measurements, the coupling of stress-free cells in r²SCAN+rVV10 had errors of −4 to +94% (7 values) in AlN and its alloys."], "members": [{"member": "-3%", "r²SCAN+rVV10": 3.2, "r²SCAN": 2.9, "PBEsol": 3.6, "LDA": 4.0}, {"member": "-2%", "r²SCAN+rVV10": 4.8, "r²SCAN": 4.5, "PBEsol": 5.4, "LDA": 5.9}, {"member": "-1%", "r²SCAN+rVV10": 6.9, "r²SCAN": 6.4, "PBEsol": 7.8, "LDA": 8.4}, {"member": "0%", "r²SCAN+rVV10": 9.5, "r²SCAN": 8.9, "PBEsol": 10.7, "LDA": 11.5}, {"member": "1%", "r²SCAN+rVV10": 12.5, "r²SCAN": 11.8, "PBEsol": 14.3, "LDA": 15.3}, {"member": "2%", "r²SCAN+rVV10": 16.1, "r²SCAN": 15.3, "PBEsol": 18.7, "LDA": 19.8}, {"member": "3%", "r²SCAN+rVV10": 20.6, "r²SCAN": 19.5, "PBEsol": 24.3, "LDA": 25.5}], "agreement": {"margin": 0.15, "all methods": {"on_each_member's_sign": {"agree": 7, "disagree": 0}, "on_each_pair's_order": {"agree": 21, "disagree": 0}}, "r²SCAN against r²SCAN+rVV10": {"on_each_member's_sign": {"agree": 7, "disagree": 0}, "on_each_pair's_order": {"agree": 21, "disagree": 0}, "mean_difference": -0.614, "mean_absolute_difference_as_percent_of_the_mean_size": 5.8, "mean_absolute_difference_in_changes_between_members_as_percent_of_their_mean_size": 4.5}, "PBEsol against r²SCAN+rVV10": {"on_each_member's_sign": {"agree": 7, "disagree": 0}, "on_each_pair's_order": {"agree": 21, "disagree": 0}, "mean_difference": 1.6, "mean_absolute_difference_as_percent_of_the_mean_size": 15.2, "mean_absolute_difference_in_changes_between_members_as_percent_of_their_mean_size": 18.4}, "LDA against r²SCAN+rVV10": {"on_each_member's_sign": {"agree": 7, "disagree": 0}, "on_each_pair's_order": {"agree": 21, "disagree": 0}, "mean_difference": 2.4, "mean_absolute_difference_as_percent_of_the_mean_size": 22.8, "mean_absolute_difference_in_changes_between_members_as_percent_of_their_mean_size": 23.4}}}, {"quantity": "the wurtzite phase's C33, in GPa", "methods_and_checks": ["DFT, for one domain at 0 K, from structures that the learned potential PET-MAD proposed. Each functional has its own relaxations. Against measurements, the stiffness of stress-free cells in r²SCAN+rVV10 had errors of −16 to +14% (19 values) in AlN and its alloys."], "members": [{"member": "-3%", "r²SCAN+rVV10": 361.0, "r²SCAN": 360.0, "PBEsol": 336.0, "LDA": 351.0}, {"member": "-2%", "r²SCAN+rVV10": 336.0, "r²SCAN": 335.0, "PBEsol": 311.0, "LDA": 324.0}, {"member": "-1%", "r²SCAN+rVV10": 312.0, "r²SCAN": 311.0, "PBEsol": 287.0, "LDA": 299.0}, {"member": "0%", "r²SCAN+rVV10": 288.0, "r²SCAN": 288.0, "PBEsol": 263.0, "LDA": 274.0}, {"member": "1%", "r²SCAN+rVV10": 266.0, "r²SCAN": 266.0, "PBEsol": 240.0, "LDA": 249.0}, {"member": "2%", "r²SCAN+rVV10": 243.0, "r²SCAN": 244.0, "PBEsol": 217.0, "LDA": 225.0}, {"member": "3%", "r²SCAN+rVV10": 220.0, "r²SCAN": 222.0, "PBEsol": 193.0, "LDA": 199.0}], "agreement": {"margin": 1.5, "all methods": {"on_each_member's_sign": {"agree": 7, "disagree": 0}, "on_each_pair's_order": {"agree": 21, "disagree": 0}}, "r²SCAN against r²SCAN+rVV10": {"on_each_member's_sign": {"agree": 7, "disagree": 0}, "on_each_pair's_order": {"agree": 21, "disagree": 0}, "mean_difference": 0.0, "mean_absolute_difference_as_percent_of_the_mean_size": 0.3, "mean_absolute_difference_in_changes_between_members_as_percent_of_their_mean_size": 2.1}, "PBEsol against r²SCAN+rVV10": {"on_each_member's_sign": {"agree": 7, "disagree": 0}, "on_each_pair's_order": {"agree": 21, "disagree": 0}, "mean_difference": -25.6, "mean_absolute_difference_as_percent_of_the_mean_size": 8.8, "mean_absolute_difference_in_changes_between_members_as_percent_of_their_mean_size": 1.4}, "LDA against r²SCAN+rVV10": {"on_each_member's_sign": {"agree": 7, "disagree": 0}, "on_each_pair's_order": {"agree": 21, "disagree": 0}, "mean_difference": -15.0, "mean_absolute_difference_as_percent_of_the_mean_size": 5.2, "mean_absolute_difference_in_changes_between_members_as_percent_of_their_mean_size": 7.5}}}]}